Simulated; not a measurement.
{"formula": "BaSrNbWO6", "space_group": "F-43m", "property": "lattice thermal conductivity", "of": {"temperature_K": 300}, "method": {"name": "harmonic phonons by finite displacements in r²SCAN+U", "program": "Our DFT code for the forces and phonopy 4.13 for the interpolation, with our own scripts for the force constants and sums", "known_error": "In our tests of r²SCAN, 11 of 136 crystals with a measured structure had an imaginary mode, and in 7 crystals whose lowest mode was at 20i to 73i cm⁻¹, VASP's lay within 9 cm⁻¹ of it."}, "notes": ["Its magnetic state has less symmetry than its space group, as has any distortion that comes with it, which can split modes, and where it makes two kinds of one named point, the softer is listed.", "The values leave out spin–orbit coupling.", "The remaining notes are on the crystal's structure and ground state.", "The gap in r²SCAN+U may be too narrow, but a U on Mo or W can also open a gap in a crystal that is really a metal.", "The magnetic orders were compared without spin–orbit coupling, which is strong on W, and can change which is lowest.", "r²SCAN+U can choose the wrong magnetic order, or give one to a crystal that really has none."], "caution": "Some of these results are doubtful; see the notes after them.", "structure": {"cell": {"a": 8.157}, "sites": [["Ba", "4a", 0, 0, 0], ["Sr", "4b", 0.5, 0.5, 0.5], ["Nb", "4c", 0.25, 0.25, 0.25], ["W", "4d", 0.75, 0.75, 0.75], ["O", "24g", 0.0058, 0.25, 0.25]], "relaxed_in": "r²SCAN+U (U = 3 eV on W)", "starting_structure": "a calculated one from the Materials Project"}, "values": {"conductivity_W_per_m_K": null}, "ground_state": {"method": "r²SCAN+U", "program": "our DFT code", "energy_above_hull_meV_per_atom": 55, "magnetic_order": "antiferromagnetic"}, "notes_on_the_results": {"notes": ["No conductivity was calculated, since the Boltzmann equation needs every phonon to be real.", "There are imaginary modes at 2 of the 4 wavevectors that were calculated. The lowest calculated mode is 66i cm⁻¹ at Γ. It has 100% of its kinetic energy on O. O moves furthest. So the crystal would distort at 0 K, unless zero-point motion prevents it. Heat can make such a structure stable, which harmonic phonons can't show.", "The remaining notes are on the crystal's structure and ground state.", "The lowest calculated mixture of competing phases rests on the fitted energy of W, with which that metal's compounds are usually off by 0.1 eV for each of its atoms, and seldom by over 0.3. Alloys and other metal-rich compounds of W are left out in r²SCAN+U, and one of them might lower the mixture."]}, "run_times": {"this_property": ["Our DFT code, r²SCAN+U single point, 48 runs (spin-polarised): from 17 s (20 atoms, 256 k-points) to 3.9 min (40 atoms, 128 k-points) on 16 vCPUs, summing to 79 min.", "Our DFT code, PBEsol+U single point, 2 runs (20 atoms, spin-polarised): 20 s (36 k-points) and 44 s (150 k-points) on 4 vCPUs (Intel Xeon).", "Our DFT code, PBEsol+U relaxation (20 atoms, 36 k-points, spin-polarised, 5 steps): 39 s on 4 vCPUs (Intel Xeon).", "Our DFT code, PBEsol+U single point with band energies, 3 runs (20 atoms, 150 k-points, spin-polarised): from 11 s (bands at 33 k-points) to 42 s (bands at 66 k-points) on 16 vCPUs, summing to 78 s.", "Our DFT code, PBEsol+U DFPT permittivity and Born charges with their ground state (20 atoms, 64 k-points, further k-points of its own for the field's response, spin-polarised): 50 s on 16 vCPUs (Intel Xeon).", "phonopy, phonon spectrum and thermal properties from given force constants (10 atoms): 3 s on 4 vCPUs (Intel Xeon).", "phonopy, phonon density of states from given force constants (10 atoms): 2 s on 4 vCPUs (Intel Xeon).", "Together these used 22 vCPU-hours."]}}